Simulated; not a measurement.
{"material": "amorphous SiO₂/largely crystalline HfO₂ with an oxide layer of 50% Ce and 50% Gd, at 10.9×10¹⁴ cations/cm²", "family": "thinner and thicker dipole layers between amorphous silica and largely crystalline hafnia", "design": {"dopant": "Ce", "codopant": "Gd", "share": 50, "cations": 12}, "added_cations_1e14_per_cm2": {"Ce": 5.44, "Gd": 5.44}, "method": "Learned potentials made this structure. NEP89 quenched the two films, and PET-MAD relaxed them, and then, with every mass set to 25 u, melted the middle of the stack at 5000 K, held it at 3200 K for 4.5 ps, cooled it to 1400 K in 9 ps and then to 100 K, and relaxed it. r²SCAN in VASP at 420 eV (PAW, Γ point, dipole correction) then relaxed it for up to 12 steps, towards 0.12 eV/Å. Atoms tagged 0 stayed where the potentials put them, and those tagged 2 moved as one body. A threshold shift is the vacuum step of a blank, which is the same stack with a layer of HfO₂, less this stack's. The learned potential is poor for open 4f shells, so it melted Y in place of Gd, and only the DFT relaxation tells the two apart. There Gd is trivalent, with its 4f electrons held in the core, so their levels are left out of the gap. Our DFT code has no PAW file of Eu, Gd or Yb with 4f in the core, so VASP calculated these cells. The undoped ones are our DFT code's. The blank's layer has as many cations as this one. What HSE06 adds to the blank is taken from a blank with eight. No cell was tested for whether bonds still join the silica to the hafnia.", "check_against_measurements": "At this dose the method failed its check. With La, Al and Y, mean shifts from the blank were 0.37 V off, where predicting no shift gives 0.29, though the three came out in the measured order. From the stack with no layer, which wasn't the check's zero, they were 0.20 V off. The measured values were interpolated or scaled from other doses, and the other elements and quantities are unchecked at this one. No measured shift was compared for Ce. Measured with Gd alone, in other stacks: about −0.35 V from a cap of unknown dose, though +0.11 V without the gate's silicon overlayer (Caraveo-Frescas et al., Applied Physics Letters, 2012).", "limits": "There is no silicon channel, gate metal or fixed charge, and the layer was put at the interface by hand. The potentials have no explicit long-range electrostatics. PET-MAD's energies favour large dipoles more than r²SCAN's do, so it probably exaggerates differences between layers. The slab's free faces can set its gap. The melt's height is fixed by an assumed volume for each oxide, which the added thickness mostly repeats.", "note": "This is one small glass. Its step scatters from glass to glass by 0.6 to 1.2 V, depending on the layer, so only the mean of many is a prediction. A state's shares are of its weight inside VASP's PAW spheres, and another division would give other shares.", "zero_of_the_shifts": "The blank only adds HfO₂ to HfO₂, which should shift nothing, yet its vacuum step lies 0.41 ± 0.05 V from that of the stack with no layer, for an unknown cause. So the zero of these shifts is unsure by about that much, and those from the blank were mostly more negative than the measured ones.", "threshold_shift_of_all_cells_V": {"mean": -0.702, "standard_error": 0.07, "cells": 125, "mean_from_the_stack_with_no_layer": -0.285}, "r2SCAN": {"vacuum_step_hafnia_less_silica_eV": -1.225, "slab_gap_eV": 1.219, "highest_filled_state_shares": {"O": 0.71, "Si": 0.0, "Hf": 0.01, "Gd": 0.05, "Ce": 0.23}, "lowest_empty_state_shares": {"O": 0.01, "Si": 0.0, "Hf": 0.0, "Gd": 0.0, "Ce": 0.99}, "threshold_shift_V": -1.322, "largest_force_left_eV_per_angstrom": 1.292, "dopants": {"Ce": {"effective_coordination_number": 5.59, "oxygen_bond_angstrom": 2.245, "share_of_its_oxygens_on_Si": 0.32, "share_of_its_oxygens_on_Hf": 0.48}, "Gd": {"effective_coordination_number": 5.73, "oxygen_bond_angstrom": 2.306, "share_of_its_oxygens_on_Si": 0.41, "share_of_its_oxygens_on_Hf": 0.41}}, "Si_O_Si_bridges": 40, "oxygens_on_one_Si": 16, "O_O_bonds": 0}, "structure_from_the_learned_potentials": {"cell_angstrom": [10.5, 10.5, 31.0], "elements": "O O Si O O O O Si Si O O Si O O O Si O O Si Si Si O O Si O O O Si O O Si Si O O O O O Si Si O O O Si Si O O Si O O Si O O O O O O O O O Si O Si Si O O O O Si Si O O Si Hf O O O Hf Hf O O O Hf O Hf O Hf Hf O O Hf Hf O O O O Hf O O O O Hf Hf O Hf Hf O O O O O O O O O Hf Hf Hf Hf O O O O O Hf O O Hf O O O O Hf O O O Hf Hf O O O Hf O O O O O Gd Gd Gd Ce O O O O O Ce O Ce Gd O Gd Gd Ce O O O O O Ce O O O O O O Ce O", "tags": "100010111010110001101101111100110011101101010001000101011110010100001000112212121111212222222122211212122112112211121222122111111112122211221221111111111111111111111111111111111", "positions_angstrom": [[1.467, 1.429, 10.068], [0.514, 7.755, 8.202], [7.578, 5.099, 6.241], [5.448, 2.96, 7.595], [6.163, 0.054, 16.391], [6.96, 9.418, 6.024], [10.341, 7.663, 12.107], [0.989, 2.327, 11.353], [2.722, 0.494, 9.671], [1.35, 4.02, 5.656], [1.436, 5.764, 12.731], [0.034, 3.964, 6.641], [0.058, 9.981, 11.142], [2.028, 8.949, 12.914], [3.249, 5.728, 5.887], [6.077, 6.374, 8.495], [7.47, 6.648, 5.667], [9.782, 6.245, 9.899], [9.54, 0.563, 10.454], [3.808, 7.034, 6.651], [4.616, 4.002, 11.428], [7.508, 4.548, 15.036], [5.039, 7.69, 5.822], [4.496, 1.083, 11.791], [3.556, 5.199, 11.627], [9.868, 1.944, 11.322], [5.784, 1.205, 10.833], [9.084, 4.402, 15.327], [6.71, 7.757, 7.928], [0.316, 5.029, 7.832], [6.596, 0.094, 9.972], [0.439, 9.096, 12.498], [4.504, 6.445, 8.025], [2.979, 3.756, 7.728], [1.294, 3.844, 10.955], [3.449, 0.06, 11.051], [8.542, 5.801, 12.309], [4.164, 3.02, 8.552], [9.192, 6.852, 11.298], [1.034, 1.124, 15.445], [4.05, 3.232, 5.404], [1.826, 6.106, 9.872], [5.555, 2.891, 5.989], [6.192, 8.935, 16.439], [9.461, 0.794, 8.835], [3.743, 1.508, 8.96], [9.966, 0.881, 7.305], [5.866, 9.171, 10.249], [0.534, 10.145, 6.993], [2.902, 4.169, 6.137], [2.411, 9.718, 8.732], [6.087, 6.45, 10.094], [6.595, 4.036, 5.477], [3.917, 2.599, 11.981], [0.008, 2.388, 7.029], [8.022, 0.132, 10.724], [5.619, 8.174, 15.088], [5.888, 4.272, 12.312], [8.017, 7.937, 10.959], [0.559, 6.25, 8.843], [9.084, 4.483, 6.075], [6.405, 7.814, 10.953], [1.488, 8.949, 7.646], [4.706, 3.83, 9.822], [8.576, 0.774, 6.495], [6.12, 1.372, 5.814], [6.996, 5.216, 7.776], [7.029, 0.372, 6.75], [1.978, 5.28, 11.287], [2.605, 8.134, 6.761], [6.599, 0.377, 8.374], [6.583, 7.89, 6.303], [3.335, 3.746, 17.548], [2.816, 8.915, 21.887], [6.353, 5.438, 25.588], [1.434, 0.19, 23.782], [4.195, 3.621, 21.459], [2.545, 8.937, 24.064], [0.115, 5.383, 21.537], [9.211, 3.688, 23.583], [7.457, 2.107, 18.192], [1.549, 5.432, 20.039], [8.011, 7.399, 19.782], [9.456, 3.718, 21.555], [3.911, 1.94, 25.552], [1.622, 1.938, 20.067], [10.459, 0.186, 25.169], [3.964, 0.191, 23.588], [9.16, 1.94, 25.543], [2.548, 1.94, 24.073], [7.795, 5.437, 24.06], [9.158, 5.442, 25.539], [6.355, 8.933, 25.588], [2.782, 1.95, 21.86], [1.102, 1.938, 25.596], [5.21, 0.184, 25.173], [3.962, 3.687, 23.589], [0.155, 3.593, 19.542], [9.156, 3.094, 16.349], [6.681, 3.685, 23.781], [4.073, 7.217, 21.46], [5.208, 7.185, 25.166], [8.025, 3.579, 20.142], [5.209, 3.686, 25.174], [7.797, 1.937, 24.066], [8.098, 5.494, 21.918], [2.805, 3.771, 19.932], [1.432, 3.688, 23.783], [2.756, 5.49, 21.872], [5.33, 8.975, 21.772], [9.209, 7.186, 23.577], [6.681, 0.186, 23.779], [2.001, 5.324, 17.897], [4.546, 2.315, 16.456], [9.476, 0.244, 21.435], [10.456, 3.688, 25.172], [9.004, 3.39, 18.327], [2.545, 5.439, 24.066], [1.101, 5.44, 25.59], [9.213, 0.191, 23.581], [5.239, 5.388, 21.474], [3.959, 7.185, 23.582], [6.354, 1.934, 25.592], [4.139, 0.149, 21.49], [8.051, 1.875, 21.946], [8.179, 5.143, 18.069], [6.717, 8.964, 20.33], [5.327, 1.857, 21.739], [2.861, 0.244, 19.922], [5.421, 3.373, 19.764], [10.45, 8.757, 17.481], [10.456, 7.187, 25.164], [8.0, 8.838, 21.943], [1.428, 7.188, 23.772], [3.912, 8.936, 25.538], [7.795, 8.936, 24.058], [6.777, 1.826, 20.246], [2.453, 2.012, 18.124], [6.679, 7.187, 23.771], [1.103, 8.934, 25.588], [9.328, 7.116, 21.399], [9.16, 8.938, 25.534], [3.91, 5.44, 25.544], [10.148, 3.928, 14.186], [5.4, 7.36, 19.85], [3.32, 10.192, 15.418], [3.007, 1.796, 14.652], [3.554, 7.097, 17.638], [6.778, 2.11, 16.081], [9.186, 7.173, 17.704], [10.304, 9.72, 13.866], [5.477, 0.165, 19.74], [9.838, 5.759, 15.897], [2.63, 3.911, 15.561], [0.231, 0.447, 19.702], [6.396, 5.387, 19.6], [0.083, 6.931, 19.586], [1.409, 5.516, 14.817], [4.08, 0.262, 17.739], [8.003, 0.102, 20.064], [1.255, 9.436, 15.814], [6.78, 5.808, 13.384], [1.306, 9.02, 19.617], [2.481, 9.156, 17.791], [2.461, 7.349, 15.466], [7.998, 1.409, 14.424], [1.467, 1.921, 12.843], [5.71, 7.612, 12.4], [4.021, 8.842, 13.785], [4.769, 5.218, 17.863], [2.765, 7.103, 19.811], [10.465, 8.917, 21.399], [0.102, 2.017, 21.624], [5.091, 8.666, 17.602], [7.6, 8.249, 16.824], [9.926, 1.551, 14.096], [4.61, 0.532, 13.298]]}, "structure_after_r2SCAN": {"cell_angstrom": [10.5, 10.5, 31.0], "elements": "O O Si O O O O Si Si O O Si O O O Si O O Si Si Si O O Si O O O Si O O Si Si O O O O O Si Si O O O Si Si O O Si O O Si O O O O O O O O O Si O Si Si O O O O Si Si O O Si Hf O O O Hf Hf O O O Hf O Hf O Hf Hf O O Hf Hf O O O O Hf O O O O Hf Hf O Hf Hf O O O O O O O O O Hf Hf Hf Hf O O O O O Hf O O Hf O O O O Hf O O O Hf Hf O O O Hf O O O O O Gd Gd Gd Ce O O O O O Ce O Ce Gd O Gd Gd Ce O O O O O Ce O O O O O O Ce O", "tags": "100010111010110001101101111100110011101101010001000101011110010100001000112212121111212222222122211212122112112211121222122111111112122211221221111111111111111111111111111111111", "positions_angstrom": [[1.417, 1.379, 9.988], [0.514, 7.755, 8.202], [7.578, 5.099, 6.241], [5.448, 2.96, 7.595], [5.991, -0.734, 15.521], [6.96, 9.418, 6.024], [10.495, 7.577, 11.617], [0.941, 2.342, 11.227], [2.719, 0.497, 9.659], [1.35, 4.02, 5.656], [1.22, 5.624, 12.655], [0.034, 3.964, 6.641], [-0.034, 10.108, 11.274], [1.958, 8.863, 12.817], [3.249, 5.728, 5.887], [6.077, 6.374, 8.495], [7.47, 6.648, 5.667], [9.701, 6.078, 9.795], [9.482, 0.611, 10.429], [3.808, 7.034, 6.651], [4.598, 4.112, 11.436], [7.297, 3.979, 14.719], [5.039, 7.69, 5.822], [4.518, 1.166, 11.766], [3.479, 5.26, 11.66], [9.807, 2.045, 11.178], [5.776, 1.267, 10.781], [8.868, 3.816, 14.957], [6.71, 7.757, 7.928], [0.316, 5.029, 7.832], [6.575, 0.117, 9.964], [0.392, 8.911, 12.336], [4.504, 6.445, 8.025], [2.979, 3.756, 7.728], [1.37, 3.813, 10.794], [3.443, 0.121, 11.074], [8.494, 5.952, 12.374], [4.164, 3.02, 8.552], [9.164, 6.774, 11.173], [0.84, 0.63, 15.14], [4.05, 3.232, 5.404], [1.81, 6.147, 9.872], [5.555, 2.891, 5.989], [6.031, 8.228, 15.948], [9.461, 0.794, 8.835], [3.743, 1.508, 8.96], [9.966, 0.881, 7.305], [5.855, 9.197, 10.27], [0.534, 10.145, 6.993], [2.902, 4.169, 6.137], [2.411, 9.718, 8.732], [6.056, 6.478, 10.093], [6.595, 4.036, 5.477], [3.972, 2.676, 12.026], [0.008, 2.388, 7.029], [7.988, 0.148, 10.731], [4.936, 7.4, 14.996], [5.867, 4.524, 12.262], [8.057, 7.93, 10.811], [0.559, 6.25, 8.843], [9.084, 4.483, 6.075], [6.455, 7.833, 10.918], [1.488, 8.949, 7.646], [4.654, 3.865, 9.83], [8.576, 0.774, 6.495], [6.12, 1.372, 5.814], [6.996, 5.216, 7.776], [7.029, 0.372, 6.75], [1.914, 5.272, 11.252], [2.605, 8.134, 6.761], [6.599, 0.377, 8.374], [6.583, 7.89, 6.303], [3.219, 3.199, 17.332], [2.303, 8.328, 21.332], [5.827, 4.846, 25.013], [0.908, -0.402, 23.207], [3.726, 2.994, 20.938], [2.019, 8.344, 23.489], [-0.39, 4.803, 20.998], [8.684, 3.096, 23.008], [7.033, 1.484, 17.617], [1.115, 4.868, 19.528], [7.559, 6.852, 19.151], [9.004, 3.13, 21.005], [3.384, 1.348, 24.977], [1.151, 1.357, 19.53], [9.932, -0.406, 24.594], [3.438, -0.402, 23.013], [8.633, 1.347, 24.968], [2.022, 1.347, 23.498], [7.268, 4.845, 23.485], [8.631, 4.85, 24.964], [5.828, 8.34, 25.014], [2.275, 1.374, 21.324], [0.575, 1.346, 25.021], [4.683, -0.408, 24.598], [3.435, 3.094, 23.014], [-0.275, 3.021, 19.0], [8.966, 2.434, 15.889], [6.154, 3.093, 23.206], [3.601, 6.602, 20.932], [4.682, 6.592, 24.591], [7.566, 2.928, 19.61], [4.682, 3.093, 24.599], [7.27, 1.344, 23.491], [7.566, 4.928, 21.294], [2.343, 3.197, 19.45], [0.905, 3.095, 23.208], [2.232, 4.924, 21.334], [4.814, 8.379, 21.142], [8.682, 6.594, 23.002], [6.155, -0.406, 23.204], [1.83, 4.779, 17.461], [4.34, 1.725, 16.204], [8.972, -0.346, 20.864], [9.93, 3.095, 24.597], [8.574, 2.756, 17.815], [2.018, 4.847, 23.491], [0.574, 4.848, 25.015], [8.686, -0.401, 23.006], [4.73, 4.739, 20.968], [3.433, 6.593, 23.007], [5.827, 1.342, 25.017], [3.667, -0.433, 20.975], [7.546, 1.252, 21.386], [7.848, 4.55, 17.638], [6.161, 8.368, 19.642], [4.853, 1.289, 21.215], [2.394, -0.313, 19.433], [4.866, 2.711, 19.135], [10.154, 8.203, 17.09], [9.93, 6.595, 24.589], [7.46, 8.213, 21.342], [0.901, 6.596, 23.197], [3.385, 8.343, 24.964], [7.268, 8.344, 23.483], [6.306, 1.227, 19.696], [2.145, 1.459, 17.657], [6.152, 6.594, 23.196], [0.576, 8.342, 25.014], [8.819, 6.569, 20.846], [8.634, 8.346, 24.959], [3.383, 4.848, 24.969], [9.956, 3.485, 13.808], [4.913, 6.662, 19.362], [3.184, 9.748, 15.148], [2.755, 1.462, 14.436], [3.448, 6.604, 17.19], [6.451, 1.455, 15.436], [8.844, 6.594, 17.227], [10.08, 9.219, 13.697], [4.997, -0.366, 19.272], [9.598, 5.123, 15.676], [2.62, 3.482, 15.325], [-0.22, -0.132, 19.182], [6.082, 4.77, 19.196], [-0.35, 6.342, 19.076], [1.211, 4.988, 14.69], [3.749, -0.213, 17.402], [7.508, -0.501, 19.482], [1.052, 8.884, 15.447], [6.761, 5.895, 13.638], [0.923, 8.422, 19.15], [2.336, 8.561, 17.41], [2.053, 6.811, 15.284], [7.848, 0.942, 13.836], [1.419, 1.852, 12.678], [5.812, 7.703, 12.406], [4.061, 8.8, 13.498], [4.635, 4.706, 17.431], [2.326, 6.535, 19.312], [9.951, 8.334, 20.848], [-0.403, 1.44, 21.078], [5.433, 8.18, 17.47], [7.411, 7.33, 15.639], [9.79, 1.126, 13.759], [4.674, 0.556, 13.258]]}, "run_times": ["melt and quench of 2 cells with the learned potential PET-MAD, 64 runs (177 atoms): 2,506 to 5,642 s each on 4 vCPUs (AMD EPYC, Intel Xeon).", "r²SCAN relaxation in VASP, 128 runs (177 atoms): 2,319 to 20,330 s each on 16 vCPUs (AMD EPYC, Intel Xeon).", "HSE06 single point in VASP, 4 runs (177 atoms): 1,984 to 5,320 s each on 16 vCPUs (AMD EPYC)."]}